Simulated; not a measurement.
{"formula": "Cu2Au2Zn", "space_group": "C2/m", "property": "orbital make-up of the electronic states", "method": {"name": "r²SCAN, with Löwdin's projections of the states", "program": "our DFT code", "known_error": "In our tests on 61 crystals, our DFT code and VASP agreed within 0.05 eV on a centre and 1 point on a share nine times in ten, but another choice of orbitals often changes a share by 10 to 60% of itself, and typically moves a centre by 0.1 eV, or by 0.3 for an early metal's d and 0.7 for a metal's p."}, "notes": ["Our DFT code projects the states on free atoms' orbitals, made orthogonal by Löwdin's method, and our own script averages over energy, so counts and shares are approximate.", "A shell's centre is the mean energy of the middle 80% of its filled states, over all its element's atoms, and its marks are the means around their 10% and 90% points. Its count includes its share of the bonds, so a formally empty shell has one too.", "In our tests against measurement (in arXiv:1505.05245 and arXiv:2007.11150), r²SCAN put the d states of Zn and Cd 1.6 to 3.2 eV too high.", "Energies are from the Fermi level, and states are counted down to −12 eV, or −17 for Zn 3d. A shell may have gaps between its marks, so its centre is a mean and needn't be a level. Weight in a distant band can pull a mark far out, and the centre too.", "Densities of states are of both spins, and are converged to about 5%, except beside narrow peaks and in dips. Those at the Fermi level are averaged over about 0.1 eV, so beside a steep edge they take in its tail.", "These states are calculated without spin–orbit coupling, which would split Au 5d."], "caution": "Some of these results are doubtful; see the notes after them.", "structure": {"cell": {"a": 8.449, "b": 3.876, "c": 5.981, "beta": 132.59}, "sites": [["Cu", "4i", 0.1922, 0, 0.5863], ["Au", "4i", 0.4119, 0, 0.2006], ["Zn", "2a", 0, 0, 0]], "relaxed_in": "r²SCAN", "starting_structure": "a calculated one from the Alexandria database"}, "values": {"filled_shells": {"Cu 3d": {"electrons_per_atom": 9.8, "centre_eV": -2.71, "lower_mark_eV": -4.4, "upper_mark_eV": -1.9}, "Au 5d": {"electrons_per_atom": 9.8, "centre_eV": -5.05, "lower_mark_eV": -6.8, "upper_mark_eV": -2.8}, "Zn 3d": {"electrons_per_atom": 10.0, "centre_eV": -7.76, "lower_mark_eV": -8.0, "upper_mark_eV": -6.6}}, "states_at_the_fermi_level_per_eV_per_atom": 0.29, "mean_states_per_eV_per_atom_in_ranges_from_the_fermi_level": {"−1.5 to 0 eV": 0.32, "−0.3 to 0 eV": 0.29, "0 to 0.3 eV": 0.29, "0 to 1.5 eV": 0.24}, "shares_at_the_fermi_level_percent": {"Cu 3d": 14, "Au 5d": 10, "Zn 3d": 1, "the rest": 75}, "states_at_the_fermi_level_per_eV_per_atom_of_its_element": {"Cu 3d": 0.1, "Au 5d": 0.07, "Zn 3d": 0.007}}, "ground_state": {"method": "r²SCAN", "program": "our DFT code", "energy_above_hull_meV_per_atom": 14, "magnetic_order": "none"}, "notes_on_the_results": {"notes": ["Within 1.5 eV of the Fermi level the density of states, per eV and atom and averaged over about 0.1 eV, is highest (0.44) at the lower end of that range. Within 1.5 eV of the Fermi level it is lowest (0.20) at +1.35 eV.", "The rest of the states lies in shells that aren't named, such as most elements' outer s, or in no orbital, as between the atoms. At the Fermi level it is so large that the named shells are a poor description. Most metals' empty p shells aren't projected on, so their neighbours' counts and shares take in part of that weight."]}, "run_times": {"this_property": ["Our DFT code, r²SCAN single point with density of states (5 atoms, 11×11×11 k-mesh, 20×20×20 k-mesh for the density of states): 24 s on 16 vCPUs (AMD EPYC)."]}}